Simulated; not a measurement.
{"step": "Mo(NH)Br4* → Mo(HBr)NBr3*", "face": "β-Mo₂N(001)", "about": "Part of a network of reactions for the thermal atomic layer deposition of Mo2N on itself. The slab was cut from the crystal at rev-vdW-DF2's lattice (a = 4.244, c = 7.987 Å), and is 10.3 Å thick, with its lowest 67% of atoms held and Mo and N outermost. In rev-vdW-DF2 it had the lowest surface energy of 12 endings with the film's own formula, of 8 low-index faces that aren't polar, each in its smallest cell. In rev-vdW-DF2's tests of this slab with Cl, CO and an adatom, a finer k-mesh than the energies' moved an energy of adsorption by up to 0.03 eV (1.3%), a wider cell (where the site was the same) by 0.01 eV (0.4%), and more held layers by 0.01 eV (0.6%), where the percentages are of those energies' mean size. In rev-vdW-DF2 3.5% of the bulk crystal's phonon modes are imaginary, down to 125i cm⁻¹, so it may distort, though this slab didn't. By that functional's static energies this ending would take up more N wherever the film is stable, so a lone fragment here binds to a face that would probably be partly covered. Vibrations are taken on a rigid slab, so by the reduced mass the stretch of a bond to one of its N, other than H's, can be a quarter or more too low. The film is taken to be this form of the crystal, though it may grow in another, or be amorphous.", "method": "Plane-wave PAW DFT in our DFT code. rev-vdW-DF2 made the structures and vibrations, from starts that learned potentials proposed, and r²SCAN+rVV10, optB88-vdW and RPBE are single points on those structures. optB88-vdW is close kin to rev-vdW-DF2, so their agreement shows little, and RPBE has no dispersion, so it binds large fragments too weakly. A star marks what is adsorbed. Each fragment is alone in its cell on a clean face, where a film that grows is crowded and rough. Energies are electronic, with no zero-point energy unless they say so. The slab is Mo72N36, with its lowest 72 atoms held, in a cell of 1.08 nm² by 27.5 Å, with a dipole correction. Its k-mesh is 2×2 shifted for structures and 3×3 shifted for energies, which are extrapolated from a Gaussian smearing of 0.2 eV. Each energy had a search for lower electronic states. rev-vdW-DF2's also tested for a magnet, and the other methods have spin only where it found one. Wavenumbers are with the slab held still, so by the reduced mass the stretch of a bond to one of its atoms is too low, by up to about half where that atom is much the lighter. Reactants and products are each at their lowest found, and apart, from runs that aren't among those timed here. Atoms count as bonded within 1.22 times the sum of their covalent radii plus 0.1 Å, and hollows of different stacking aren't told apart.", "search": "The learned potential PET-MAD began 36 scans and 80 guesses with the bonds half made, and refined the lowest, which it also tried at 24 other places. Another learned potential climbed from 32 copies of the lowest tops. DFT tried 1 of the lowest paths, and a lower one may exist. Moves between sites and conformers are taken to be faster than the step. One calculator jumped between all these structures, which is the likely cause of any warning on its trajectory's energy.", "known_errors": ["Against 15 barriers of small molecules on Ru, Rh, Ir and NiAl, derived from measurements (three are those of functionals that match molecular beams, one of them RPBE), the mean absolute error was 0.41 eV (46% of the mean size) in rev-vdW-DF2, 0.50 (55%) in r²SCAN+rVV10, 0.35 (39%) in optB88-vdW and 0.16 (18%) in RPBE. On average rev-vdW-DF2 put the 7 from the gas 0.56 eV (77%) too low, the 5 splittings on the surface 0.29 eV (31%) too low and the 3 recombinations 0.28 eV (22%) too high. In rev-vdW-DF2, 29 differences between them of over 0.2 eV (0.87 on average) were 58% off, and 86% had the right sign. So rev-vdW-DF2 missed our pass mark (0.2 eV and 25%, with differences under 50% off and 85% right in sign). RPBE met it. Trends between faces are barely tested. No measured case had a halogen, a precursor or a large ligand, or was on Mo or a silicide.", "In all 26 whole reactions that were checked against tabulated enthalpies (of metal halides, carbonyls and RuO₄), all four methods put the way from the gaseous precursor to the film too far uphill, by a mean 1.6 to 1.9 eV a molecule (47% to 57% of the mean size). Their spread doesn't show this error, and how it's shared among the steps is unknown.", "A random 162 steps were searched again on PET-MAD alone, about three times as hard and from another seed. In rev-vdW-DF2 its top was over 0.1 eV lower (about 14% of a typical barrier) in 24, and that much higher in 11. Only 10 of the lower ones were converged saddles that lead to the products, and those were at most 0.5 eV lower.", "As a test of the program alone, VASP made r²SCAN+rVV10 single points on the same structures for 1099 steps of smaller fragments without spin. Its barriers differed from our DFT code's by a mean 0.004 eV (0.6% of their mean size), and by at most 0.03."], "outcome": "In DFT a rough band between a minimum of the reactants and one of the products showed no saddle above both, so the top is the highest minimum on it.", "reaction_energy_eV": {"rev-vdW-DF2": 1.37, "r²SCAN+rVV10": 1.38, "optB88-vdW": 1.35, "RPBE": 1.24, "range": "0.14 eV, 10% of their mean size (0.03 eV without RPBE)", "signs": "agree"}, "in_rev-vdW-DF2": {"apart": {"Mo(NH)Br4*": "Mo to 4 Mo; Br to 1 Mo (×3); N to 1 Mo", "Mo(HBr)NBr3*": "Mo to 4 Mo; Br to 1 Mo (×3); N to 1 Mo"}, "along_the_path": {"before": {"eV_against_the_top_on_the_structures_mesh": -1.49, "parting_N6–H7_Å": 1.03, "forming_Br2–H7_Å": 2.91, "bonded": "Mo to 4 Mo; Br to 1 Mo (×3); N to 1 Mo"}, "top": {"eV_against_the_top_on_the_structures_mesh": 0.0, "parting_N6–H7_Å": 2.48, "forming_Br2–H7_Å": 1.45, "bonded": "Mo to 4 Mo; Br to 1 Mo (×3); N to 1 Mo"}, "after": {"eV_against_the_top_on_the_structures_mesh": 0.0, "parting_N6–H7_Å": 2.48, "forming_Br2–H7_Å": 1.45, "bonded": "Mo to 4 Mo; Br to 1 Mo (×3); N to 1 Mo"}}, "at_the_top": {"bonds_to_the_slab_Å": {"Mo1–Mo(s)": [2.75, 2.97, 2.98, 3.04], "Br3–Mo(s)": [2.6], "Br4–Mo(s)": [2.63], "Br5–Mo(s)": [2.6], "N6–Mo(s)": [2.04]}, "own_bonds_Å": {"Mo1–Br2": 3.03, "Mo1–Br3": 2.61, "Mo1–Br4": 2.85, "Mo1–Br5": 2.61, "Mo1–N6": 1.76, "Br2–H7": 1.45}, "bader_charge_e": -1.26, "bader_charges_e": {"Mo1": 1.16, "Br2": -0.12, "Br3": -0.48, "Br4": -0.56, "Br5": -0.47, "N6": -0.98, "H7": 0.18}, "work_function_eV": {"clean": 4.15, "with_it": 4.24}, "d_band_centre_of_the_bonded_atoms_when_clean_eV": -0.3, "largest_move_of_a_slab_atom_Å": 0.16, "wavenumbers_cm-1": "10i 36 54 57 58 68 89 91 111 134 143 144 157 194 209 220 224 285 463 801 2406"}}, "run_times": ["a search for a fragment's poses with the learned potential PET-MAD (115 atoms): 843 s on 16 vCPUs (AMD EPYC).", "a search for a step's saddles with the learned potential PET-MAD (115 atoms): 5,824 s on 16 vCPUs (AMD EPYC).", "rev-vdW-DF2 search for a saddle and its ends in our DFT code, with the learned potential PET-MAD choosing the steps (115 atoms): 1,577 s on 16 vCPUs (Intel Xeon).", "rev-vdW-DF2 relaxation of a slab in our DFT code (108 atoms): 56 s on 16 vCPUs (AMD EPYC).", "rev-vdW-DF2 single point on a slab in our DFT code, with a search for lower electronic states, 3 runs (108 to 115 atoms): 31 to 1,487 s each on 16 vCPUs (AMD EPYC, Intel Xeon).", "r²SCAN+rVV10 single point on a slab in our DFT code, with a search for lower electronic states, 2 runs (108 to 115 atoms): 227 to 399 s each on 16 vCPUs (AMD EPYC, Intel Xeon).", "optB88-vdW single point on a slab in our DFT code, with a search for lower electronic states, 2 runs (108 to 115 atoms): 95 to 138 s each on 16 vCPUs (Intel Xeon).", "RPBE single point on a slab in our DFT code, with a search for lower electronic states, 2 runs (108 to 115 atoms): 48 to 122 s each on 16 vCPUs (AMD EPYC, Intel Xeon).", "searches for saddles and their ends with a learned potential, and not DFT (115 atoms): 29 s on one shared H100.", "rev-vdW-DF2 force constants of an adsorbate by finite differences in our DFT code, 2 runs (115 atoms): 1,445 to 1,644 s each on 16 vCPUs (Intel Xeon)."]}